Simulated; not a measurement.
{"material": "Sn(100) on Ga₂O₃(01−12) (corundum structure)", "family": "metal films on oxides and halides", "design": {"metal": "Sn(100)", "substrate": "alpha-Ga2O3(01-12)"}, "interface": "Sn(100) on Ga₂O₃(01−12) (corundum structure)", "metal_structure": "β-tin", "model": "A clean film on a clean face, at 0 K. It is strained to a common cell with at least six of its atoms to a layer, and never to a smaller one or a multiple of that, even where the two lattices match, so it usually meets the face at many different sites. The work of adhesion is the work to part them, or twice the metal's surface energy if that is less. The contact angle follows from it by the Young–Dupré equation.", "method": "r²SCAN+rVV10 with PAW at 450 eV, in the DFT code. The learned potential PET-MAD searched for the face's reconstruction and the film's placing, and DFT relaxed the lowest that it found, with the ceramic's lower half held and the film's outer layers rigid. There is no dipole correction. Each material's crystal and surface energy, and an insulator's band edges, were calculated once beforehand, and aren't among this design's timed runs.", "check_against_measurements": {"summary": "The work of adhesion was compared with published wetting, mostly read at second hand (Harding 1970, Ogino 1973, Li 1992, Gladkikh 2015, and others). Nearly all is of liquid drops, whose works were divided by 0.78, the median ratio of the liquids' measured tensions to the calculated surface energies. On 46 pairs, changes were 0.73 J/m² off, against 0.84 for predicting none, but changes of substrate alone were no better than predicting none, and Fe, Co and Ni on silica came out about 1 J/m² too low. So the least change is supported only for a change of metal. A single contact angle, fitted to all pairs, does better, at 0.60. Pairs that reacted in the laboratory were left out, though some are allowed here, such as Ti on MgO. The angle was not scored, and the height and the barrier are unchecked. Three pairs that were found later, on Y₂O₃ and BaTiO₃, were missed by 0.4 to 0.6 J/m², and leave those figures nearly as they are. Only 16 of the listed crystals were compared, so the rest are unchecked, as are films of Sb, Bi and compounds.", "properties": {"work of adhesion": {"bar": "missed, with an error in a change of 0.73 J/m² where at most 0.45 was allowed, and 73% of signs right where 80% were needed", "least_change_taken_as_resolved": "0.8 J/m²"}}, "failed": {"a work of adhesion's change between two substrates": "an error in a change of 0.68 J/m², against a bar of 0.45 and 0.60 for predicting no change"}}, "warnings": ["A barrier below about 1 eV may be no barrier at all, since r²SCAN's Fermi level stops near its own conduction edge, which lies up to 0.8 eV below HSE06's."], "work_of_adhesion_J_per_m2": 0.93, "work_to_part_J_per_m2": 0.93, "work_to_part_before_sides_relax_J_per_m2": 1.42, "work_to_part_by_PET_MAD_J_per_m2": 0.57, "given_back_as_sides_relax_J_per_m2": {"film": 0.11, "ceramic": 0.39}, "contact_angle_degrees": 56, "metal_surface_energy_J_per_m2": 0.59, "ceramic_surface_energy_mean_of_both_faces_J_per_m2": 1.77, "first_layer_above_highest_ceramic_atom_angstrom": 2.24, "first_layer_to_nearest_ceramic_atom": {"Sn–O": {"least_angstrom": 2.32, "mean_angstrom": 2.72, "film_atoms": 12, "film_atoms_near_the_least": 8, "near_means_within_angstrom": 0.35}, "Sn–Ga": {"least_angstrom": 2.72, "mean_angstrom": 3.1, "film_atoms": 12, "film_atoms_near_the_least": 4, "near_means_within_angstrom": 0.35}}, "in_the_top_angstrom_of_a_cell_of_the_bare_face": "4 O and 2 Ga", "area_angstrom2": 105.7, "film_principal_strains": [0.0127, -0.0605], "angle_as_laid_between_film_shortest_in_plane_bond_and_face_shortest_repeat_degrees": 12.9, "k_mesh": [3, 3, 1], "electron_barrier_with_HSE06_edges_eV": 0.94, "ceramic_HSE06_gap_on_its_mesh_eV": 4.76, "barrier_range_over_the_middle_atoms_eV": 0.18, "barrier_definition": "The bulk's HSE06 conduction edge, lined up on the electrostatic potential at the slab's middle atoms, less the slab's r²SCAN+rVV10 Fermi level. The range is the span of those atoms' line-ups. That span is between single sites of a thin, relaxed slab, and isn't the mean's error. In 173 test designs the innermost atoms alone moved the mean by at most about 0.25 eV.", "bulk_HSE06_and_r2SCAN_edges_seconds_on_16_CPUs": 32, "structure_relaxed_by_PET_MAD": {"cell_angstrom": [[0.0, 10.622, 0.0], [-9.949, -5.311, 0.0], [0.0, 0.0, 31.78]], "elements": ["O", "O", "O", "O", "O", "O", "O", "O", "Ga", "Ga", "Ga", "Ga", "Ga", "Ga", "Ga", "Ga", "O", "O", "O", "O", "O", "O", "O", "O", "Ga", "Ga", "Ga", "Ga", "Ga", "Ga", "Ga", "Ga", "O", "O", "O", "O", "O", "O", "O", "O", "O", "O", "O", "O", "O", "O", "O", "O", "Ga", "Ga", "Ga", "Ga", "Ga", "Ga", "Ga", "Ga", "O", "O", "O", "O", "O", "O", "O", "O", "Ga", "Ga", "Ga", "Ga", "Ga", "Ga", "Ga", "Ga", "O", "O", "O", "O", "O", "O", "O", "O", "O", "O", "O", "O", "O", "O", "O", "O", "Ga", "Ga", "Ga", "Ga", "Ga", "Ga", "Ga", "Ga", "O", "O", "O", "O", "O", "O", "O", "O", "Ga", "Ga", "Ga", "Ga", "Ga", "Ga", "Ga", "Ga", "O", "O", "O", "O", "O", "O", "O", "O", "Sn", "Sn", "Sn", "Sn", "Sn", "Sn", "Sn", "Sn", "Sn", "Sn", "Sn", "Sn", "Sn", "Sn", "Sn", "Sn", "Sn", "Sn", "Sn", "Sn", "Sn", "Sn", "Sn", "Sn", "Sn", "Sn", "Sn", "Sn", "Sn", "Sn", "Sn", "Sn", "Sn", "Sn", "Sn", "Sn", "Sn", "Sn", "Sn", "Sn", "Sn", "Sn", "Sn", "Sn", "Sn", "Sn", "Sn", "Sn"], "positions_angstrom": [[-3.229, 4.218, 5.5], [-3.229, -1.093, 5.5], [-8.204, -1.093, 5.5], [-8.204, 4.218, 5.5], [-4.236, 1.563, 5.5], [-4.236, 6.874, 5.5], [-9.21, -3.748, 5.5], [-9.21, 1.563, 5.5], [-2.653, 0.678, 5.912], [-2.653, 5.989, 5.912], [-7.628, 5.989, 5.912], [-7.628, 0.678, 5.912], [-4.812, 3.334, 5.912], [-4.812, -1.977, 5.912], [-9.786, -1.977, 5.912], [-9.786, 3.334, 5.912], [-0.965, 4.802, 6.48], [-0.965, -0.509, 6.48], [-5.939, -0.509, 6.48], [-5.939, 4.802, 6.48], [-1.526, 2.147, 6.481], [-1.526, 7.458, 6.481], [-6.5, -3.164, 6.481], [-6.5, 2.147, 6.481], [-2.451, 3.638, 7.292], [-2.451, 8.949, 7.292], [-7.426, -1.673, 7.292], [-7.426, 3.638, 7.292], [-5.014, 0.983, 7.292], [-5.014, 6.294, 7.292], [-0.039, 0.983, 7.292], [-0.039, 6.294, 7.292], [-3.264, 0.244, 7.727], [-3.264, 5.555, 7.727], [-8.238, 5.555, 7.727], [-8.238, 0.244, 7.727], [-4.201, 2.899, 7.727], [-4.201, 8.21, 7.727], [-9.175, -2.412, 7.727], [-9.175, 2.899, 7.727], [-0.768, 1.14, 9.079], [-0.768, 6.451, 9.079], [-5.742, 6.451, 9.079], [-5.742, 1.14, 9.079], [-1.721, 3.795, 9.079], [-1.721, 9.106, 9.079], [-6.696, -1.516, 9.079], [-6.696, 3.795, 9.079], [-4.972, 3.031, 9.455], [-4.972, -2.28, 9.455], [-9.947, -2.28, 9.455], [-9.947, 3.031, 9.455], [-2.491, 0.375, 9.455], [-2.491, 5.686, 9.455], [-7.466, 5.686, 9.455], [-7.466, 0.375, 9.455], [-3.464, 1.841, 10.206], [-3.464, 7.152, 10.206], [-8.438, -3.47, 10.206], [-8.438, 1.841, 10.206], [-3.998, 4.496, 10.206], [-3.998, -0.815, 10.206], [-8.972, -0.815, 10.206], [-8.972, 4.496, 10.206], [-4.976, 0.657, 10.944], [-4.975, 5.969, 10.944], [-9.949, -4.656, 10.929], [-9.95, 0.655, 10.93], [-2.49, 3.31, 10.93], [-2.489, 8.621, 10.93], [-7.462, -1.998, 10.944], [-7.463, 3.313, 10.943], [-0.76, 2.536, 11.328], [-0.76, 7.847, 11.329], [-5.752, -2.778, 11.33], [-5.753, 2.533, 11.329], [-1.729, 5.19, 11.33], [-1.728, -0.12, 11.328], [-6.685, -0.123, 11.331], [-6.684, 5.187, 11.329], [-3.291, 3.444, 12.709], [-3.29, 8.755, 12.708], [-8.175, -1.849, 12.767], [-8.175, 3.465, 12.767], [-4.264, 0.81, 12.768], [-4.265, 6.119, 12.766], [-9.147, -4.523, 12.706], [-9.149, 0.788, 12.706], [-2.547, 0.058, 13.044], [-2.548, 5.37, 13.045], [-7.397, 5.327, 13.086], [-7.4, 0.016, 13.09], [-5.043, 2.674, 13.088], [-5.041, -2.64, 13.092], [0.053, 2.716, 13.044], [0.055, 8.025, 13.046], [-0.975, 4.124, 13.852], [-0.976, 9.435, 13.85], [-5.966, -1.172, 13.949], [-5.967, 4.138, 13.95], [-1.516, 1.467, 13.85], [-1.517, 6.779, 13.852], [-6.475, 6.792, 13.95], [-6.473, 1.484, 13.949], [-2.53, 2.989, 14.451], [-2.53, 8.301, 14.451], [-7.501, -2.325, 14.743], [-7.501, 2.984, 14.746], [-4.943, 0.33, 14.744], [-4.944, 5.641, 14.749], [-9.909, -4.978, 14.445], [-9.909, 0.336, 14.45], [-3.174, 4.811, 14.925], [-3.175, -0.501, 14.923], [-8.322, -0.493, 15.055], [-8.328, 4.814, 15.064], [-4.113, 2.158, 15.066], [-4.117, 7.471, 15.056], [-9.268, -3.157, 14.92], [-9.266, 2.156, 14.92], [-8.666, 10.391, 17.324], [-10.242, 7.751, 16.945], [-12.166, 5.11, 16.952], [-16.912, 7.769, 17.392], [-13.75, 2.431, 17.32], [-15.45, 10.433, 17.39], [-12.153, 10.431, 16.949], [-13.738, 7.765, 17.32], [-15.433, 5.149, 17.393], [-10.232, 13.092, 16.961], [-16.885, 2.492, 17.385], [-18.575, -0.204, 17.319], [-10.513, 12.956, 20.287], [-12.112, 10.314, 20.302], [-13.828, 7.671, 20.454], [-8.849, 4.991, 20.447], [-15.427, 5.01, 20.312], [-17.168, 2.348, 20.298], [-18.52, 5.281, 20.456], [-10.293, 7.927, 20.308], [-11.904, 5.284, 20.299], [-16.923, 7.949, 20.312], [-13.569, 2.64, 20.45], [-15.189, 10.607, 20.304], [-8.922, 10.119, 23.347], [-10.58, 7.464, 23.347], [-12.238, 4.808, 23.347], [-17.212, 7.464, 23.347], [-13.896, 2.153, 23.347], [-15.554, 10.119, 23.347], [-11.824, 10.783, 23.347], [-13.482, 8.127, 23.347], [-15.14, 5.472, 23.347], [-10.165, 13.438, 23.347], [-16.798, 2.817, 23.347], [-18.456, 0.161, 23.347], [-10.58, 12.775, 26.28], [-12.238, 10.119, 26.28], [-13.896, 7.464, 26.28], [-8.922, 4.808, 26.28], [-15.554, 4.808, 26.28], [-17.212, 2.153, 26.28], [-18.456, 5.472, 26.28], [-10.165, 8.128, 26.28], [-11.824, 5.472, 26.28], [-16.798, 8.128, 26.28], [-13.482, 2.817, 26.28], [-15.14, 10.783, 26.28]]}, "structure_relaxed_by_DFT": {"cell_angstrom": [[0.0, 10.622, 0.0], [-9.949, -5.311, 0.0], [0.0, 0.0, 31.78]], "elements": ["O", "O", "O", "O", "O", "O", "O", "O", "Ga", "Ga", "Ga", "Ga", "Ga", "Ga", "Ga", "Ga", "O", "O", "O", "O", "O", "O", "O", "O", "Ga", "Ga", "Ga", "Ga", "Ga", "Ga", "Ga", "Ga", "O", "O", "O", "O", "O", "O", "O", "O", "O", "O", "O", "O", "O", "O", "O", "O", "Ga", "Ga", "Ga", "Ga", "Ga", "Ga", "Ga", "Ga", "O", "O", "O", "O", "O", "O", "O", "O", "Ga", "Ga", "Ga", "Ga", "Ga", "Ga", "Ga", "Ga", "O", "O", "O", "O", "O", "O", "O", "O", "O", "O", "O", "O", "O", "O", "O", "O", "Ga", "Ga", "Ga", "Ga", "Ga", "Ga", "Ga", "Ga", "O", "O", "O", "O", "O", "O", "O", "O", "Ga", "Ga", "Ga", "Ga", "Ga", "Ga", "Ga", "Ga", "O", "O", "O", "O", "O", "O", "O", "O", "Sn", "Sn", "Sn", "Sn", "Sn", "Sn", "Sn", "Sn", "Sn", "Sn", "Sn", "Sn", "Sn", "Sn", "Sn", "Sn", "Sn", "Sn", "Sn", "Sn", "Sn", "Sn", "Sn", "Sn", "Sn", "Sn", "Sn", "Sn", "Sn", "Sn", "Sn", "Sn", "Sn", "Sn", "Sn", "Sn", "Sn", "Sn", "Sn", "Sn", "Sn", "Sn", "Sn", "Sn", "Sn", "Sn", "Sn", "Sn"], "positions_angstrom": [[-3.229, 4.218, 5.5], [-3.229, -1.093, 5.5], [-8.204, -1.093, 5.5], [-8.204, 4.218, 5.5], [-4.236, 1.563, 5.5], [-4.236, 6.874, 5.5], [-9.21, -3.748, 5.5], [-9.21, 1.563, 5.5], [-2.653, 0.678, 5.912], [-2.653, 5.989, 5.912], [-7.628, 5.989, 5.912], [-7.628, 0.678, 5.912], [-4.812, 3.334, 5.912], [-4.812, -1.977, 5.912], [-9.786, -1.977, 5.912], [-9.786, 3.334, 5.912], [-0.965, 4.802, 6.48], [-0.965, -0.509, 6.48], [-5.939, -0.509, 6.48], [-5.939, 4.802, 6.48], [-1.526, 2.147, 6.481], [-1.526, 7.458, 6.481], [-6.5, -3.164, 6.481], [-6.5, 2.147, 6.481], [-2.451, 3.638, 7.292], [-2.451, 8.949, 7.292], [-7.426, -1.673, 7.292], [-7.426, 3.638, 7.292], [-5.014, 0.983, 7.292], [-5.014, 6.294, 7.292], [-0.039, 0.983, 7.292], [-0.039, 6.294, 7.292], [-3.264, 0.244, 7.727], [-3.264, 5.555, 7.727], [-8.238, 5.555, 7.727], [-8.238, 0.244, 7.727], [-4.201, 2.899, 7.727], [-4.201, 8.21, 7.727], [-9.175, -2.412, 7.727], [-9.175, 2.899, 7.727], [-0.768, 1.14, 9.079], [-0.768, 6.451, 9.079], [-5.742, 6.451, 9.079], [-5.742, 1.14, 9.079], [-1.721, 3.795, 9.079], [-1.721, 9.106, 9.079], [-6.696, -1.516, 9.079], [-6.696, 3.795, 9.079], [-4.972, 3.031, 9.455], [-4.972, -2.28, 9.455], [-9.947, -2.28, 9.455], [-9.947, 3.031, 9.455], [-2.491, 0.375, 9.455], [-2.491, 5.686, 9.455], [-7.466, 5.686, 9.455], [-7.466, 0.375, 9.455], [-3.464, 1.841, 10.206], [-3.464, 7.152, 10.206], [-8.438, -3.47, 10.206], [-8.438, 1.841, 10.206], [-3.998, 4.496, 10.206], [-3.998, -0.815, 10.206], [-8.972, -0.815, 10.206], [-8.972, 4.496, 10.206], [-4.979, 0.652, 10.965], [-4.978, 5.963, 10.966], [-9.945, -4.66, 10.946], [-9.946, 0.651, 10.946], [-2.493, 3.307, 10.948], [-2.492, 8.617, 10.946], [-7.458, -2.003, 10.965], [-7.459, 3.307, 10.966], [-0.758, 2.545, 11.305], [-0.757, 7.856, 11.305], [-5.74, -2.774, 11.314], [-5.74, 2.538, 11.316], [-1.732, 5.2, 11.306], [-1.731, -0.111, 11.306], [-6.697, -0.118, 11.314], [-6.697, 5.193, 11.313], [-3.282, 3.45, 12.689], [-3.283, 8.761, 12.684], [-8.183, -1.853, 12.734], [-8.182, 3.46, 12.738], [-4.257, 0.804, 12.736], [-4.256, 6.113, 12.736], [-9.155, -4.518, 12.686], [-9.155, 0.796, 12.684], [-2.539, 0.068, 13.044], [-2.539, 5.378, 13.047], [-7.412, 5.323, 13.105], [-7.414, 0.011, 13.108], [-5.025, 2.668, 13.109], [-5.024, -2.646, 13.108], [0.048, 2.724, 13.044], [0.05, 8.033, 13.046], [-0.975, 4.153, 13.816], [-0.975, 9.461, 13.816], [-5.96, -1.164, 13.909], [-5.962, 4.149, 13.913], [-1.514, 1.496, 13.814], [-1.514, 6.806, 13.816], [-6.48, 6.803, 13.909], [-6.477, 1.493, 13.912], [-2.527, 3.01, 14.448], [-2.53, 8.321, 14.439], [-7.495, -2.325, 14.724], [-7.494, 2.987, 14.728], [-4.945, 0.328, 14.722], [-4.946, 5.644, 14.731], [-9.911, -4.957, 14.439], [-9.906, 0.354, 14.44], [-3.172, 4.83, 14.889], [-3.173, -0.482, 14.881], [-8.3, -0.476, 14.97], [-8.309, 4.834, 14.984], [-4.136, 2.178, 14.979], [-4.137, 7.494, 14.972], [-9.269, -3.136, 14.882], [-9.266, 2.171, 14.886], [-8.614, 10.472, 17.351], [-10.24, 7.848, 16.959], [-12.16, 5.19, 16.972], [-16.904, 7.833, 17.357], [-13.785, 2.513, 17.344], [-15.453, 10.489, 17.353], [-12.162, 10.514, 16.973], [-13.788, 7.82, 17.338], [-15.448, 5.198, 17.356], [-10.232, 13.165, 16.977], [-16.883, 2.542, 17.351], [-18.556, -0.14, 17.339], [-10.484, 12.976, 20.162], [-12.087, 10.324, 20.191], [-13.791, 7.686, 20.394], [-8.812, 5.028, 20.391], [-15.401, 5.038, 20.289], [-17.148, 2.382, 20.279], [-18.547, 5.252, 20.396], [-10.314, 7.879, 20.197], [-11.917, 5.223, 20.166], [-16.938, 7.936, 20.29], [-13.594, 2.6, 20.392], [-15.201, 10.595, 20.283], [-8.918, 10.123, 23.318], [-10.577, 7.467, 23.318], [-12.235, 4.812, 23.318], [-17.209, 7.467, 23.318], [-13.893, 2.156, 23.318], [-15.551, 10.123, 23.318], [-11.82, 10.787, 23.318], [-13.478, 8.131, 23.318], [-15.137, 5.476, 23.318], [-10.162, 13.442, 23.318], [-16.795, 2.82, 23.318], [-18.453, 0.165, 23.318], [-10.577, 12.778, 26.252], [-12.235, 10.123, 26.252], [-13.893, 7.467, 26.252], [-8.918, 4.812, 26.252], [-15.551, 4.812, 26.252], [-17.209, 2.156, 26.252], [-18.453, 5.476, 26.252], [-10.162, 8.131, 26.252], [-11.82, 5.476, 26.252], [-16.795, 8.131, 26.252], [-13.479, 2.82, 26.252], [-15.137, 10.787, 26.252]]}, "run_times": ["search of a film's placings with PET-MAD (168 atoms): 118 s on 16 vCPUs (AMD EPYC).", "r²SCAN+rVV10 relaxation of a slab, 5 runs (48 to 168 atoms): 49 to 1,031 s each on 16 vCPUs (AMD EPYC, Intel Xeon).", "r²SCAN+rVV10 levels of a slab (168 atoms): 190 s on 16 vCPUs (AMD EPYC)."]}